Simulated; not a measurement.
{"formula": "Rb3Pa2UAs6", "space_group": "C2/m", "property": "relaxed structure and formation energy", "method": {"name": "r²SCAN+rVV10", "program": "dft", "known_error": "On compounds of Pa to Cm in our tests, with or without rVV10, it missed over 50 measured formation enthalpies by 0.07 to 0.08 eV per atom and 147 volumes by 2.2% on average. Its competing phases and elements may have used any of our builds. Put on one zero, their energies agreed within 0.13 meV per atom in nine of ten, but about one magnetic run in fifty ended in another state."}, "notes": ["A learned potential took the relaxation's first steps, and DFT finished it. No distortion of lower symmetry was looked for, except any that an order of spins or orbitals brings, so the crystal may be unstable against one.", "The values with spin–orbit coupling rest on a further run, with no atom moved and the spins started along c. All the others leave it out. With Pa to Cm we haven't tested the coupling's effect on the formation energy against measurement, and it can differ much between functionals and between programs.", "The hull is built from a list of measured and predicted phases of these elements, in the same method. Most of those were relaxed by a learned potential and then loosely by DFT, which in a few left the potential's cell as it was.", "In our tests the cohesive energies of Th to Cm missed by up to 1 eV per atom.", "A label such as Rb1 counts that element's sites, in the structure's order.", "Our list of phases has no other structure of this formula, so none was compared.", "Few compounds of Pa have been made, so a missing competing phase is likelier than usual.", "A partly filled 5f shell has several states in r²SCAN, and a calculation can end in one that is up to 0.1 eV per atom above the lowest, with another gap and another ranking of the magnetic orders.", "The moments on uranium are the spins alone, without the orbital moment, which opposes the spin and is usually as large or larger. The real moments on uranium, and their order, may be quite different, or they may vanish.", "Protactinium and uranium have no stable isotopes, so this crystal is radioactive.", "r²SCAN+rVV10 can choose the wrong magnetic order, or give one to a crystal that really has none."], "caution": "Some of these results are doubtful; see the notes after them.", "structure": {"cell": {"a": 7.387, "b": 12.795, "c": 8.244, "beta": 107.38}, "sites": [["Rb", "2a", 0, 0, 0], ["Rb", "4g", 0, 0.3332, 0], ["Pa", "4h", 0, 0.1667, 0.5], ["U", "2d", 0, 0.5, 0.5], ["As", "4i", 0.2285, 0, 0.6809], ["As", "8j", 0.2262, 0.3341, 0.6809]], "relaxed_in": "r²SCAN+rVV10", "before_relaxation": {"source": "a calculated one from the Alexandria database", "space_group": "C2/m", "cell": {"a": 7.453, "b": 12.909, "c": 8.33, "beta": 107.35}, "sites": [["Rb", "2a", 0, 0, 0], ["Rb", "4g", 0, 0.3331, 0], ["Pa", "4h", 0, 0.1667, 0.5], ["U", "2d", 0, 0.5, 0.5], ["As", "4i", 0.2278, 0, 0.6775], ["As", "8j", 0.2249, 0.3343, 0.6775]]}}, "values": {"formation_energy_eV_per_atom": -0.922, "energy_above_hull_meV_per_atom": 17, "cohesive_energy_eV_per_atom": 4.3, "band_gap_eV": 0.84, "gap_is_direct": false, "least_direct_gap_eV": 0.93, "density_g_per_cm3": 6.28, "volume_Å3_per_atom": 30.99, "magnetic_order": "ferromagnetic", "kind_of_order_is_decided_in_this_method": false, "net_moment_μB_per_formula_unit": 1.0, "formation_energy_with_spin_orbit_eV_per_atom": -0.943, "band_gap_with_spin_orbit_eV": 0.76, "dimensions_of_bonding": 3, "is_polar": false, "nearest_neighbours_Å": {"U–As": 2.83, "Pa–As": 2.85, "Rb–As": 3.51}, "neighbours": {"Rb1": "6 As (4 at 3.51 and 2 at 3.52 Å)", "Rb2": "6 As (4 at 3.51 and 2 at 3.52 Å)", "Pa": "6 As at 2.85 Å [PaAs₆ octahedron, angles 82 to 97°]", "U": "6 As at 2.83 Å [UAs₆ octahedron, angles 83 to 97°]", "As1": "1 U at 2.83 Å, 2 Pa at 2.85 Å and 3 Rb (2 at 3.51 and 1 at 3.52 Å)", "As2": "1 U at 2.83 Å, 2 Pa at 2.85 Å and 3 Rb (2 at 3.51 and 1 at 3.52 Å)"}, "lowest_mixture_of_other_formulas": [{"formula": "RbPaAs2", "space_group": "R-3m", "share_of_atoms": 0.667, "formation_energy_eV_per_atom": -0.98, "structure_is_from": "Alexandria"}, {"formula": "RbAs", "space_group": "P2_12_12_1", "share_of_atoms": 0.167, "formation_energy_eV_per_atom": -0.577, "structure_is_from": "the Materials Project"}, {"formula": "UAs", "space_group": "R-3m", "share_of_atoms": 0.167, "formation_energy_eV_per_atom": -1.139, "structure_is_from": "the Materials Project"}], "energy_above_that_mixture_meV_per_atom": 17}, "notes_on_the_results": {"notes": ["Another state ties with parallel spins, which are shown by convention.", "Through its 6 As, Pa shares edges with 3 Pa and 3 U. Through its 6 As, U shares edges with 6 Pa. That count leaves out Rb.", "The formation energy is relative to bcc Rb, tetragonal Pa, α-U and grey As.", "The magnetic order is undecided, since the lowest states are too close to rank with confidence. The spins lie 7.4 Å or more apart and hardly couple, so they would be paramagnetic at all but the lowest temperatures.", "The band gap runs from the top of the valence bands at a point near k = (0.09, 1, 0.29) in the minority spin to the bottom of the conduction bands at the zone-boundary point k = (0, 1, 0.5) in the other. At their nearest, the two edges' k-points lie 0.16 Å⁻¹ apart. The least direct gap within one spin lies at the zone-boundary point k = (0, 1, 0.5). Here k is in the reciprocal axes of the conventional cell.", "Spin–orbit coupling changes the gap by at most a third, and on average narrows the direct gaps by under a third of the least one, so the bands are taken not to be inverted by it.", "At its size, the gap in r²SCAN+rVV10 is typically 20 to 40% too narrow, by our tests, and can be under half the real one."]}, "run_times": {"relaxation_and_ground_state": ["The learned potential PET-OMat, first guess at the structure, which DFT may not use (12 atoms): 7 s on 4 vCPUs (Intel Xeon).", "r²SCAN+rVV10 single point, 5 runs (12 atoms): from 15 s (32 k-points, light settings) to 44 s (3×3×3 k-mesh, spin-polarised) on 4 vCPUs (Intel Xeon), summing to 2.5 min.", "r²SCAN+rVV10 single point, 11 runs (spin-polarised): from 9 s (12 atoms, 42 k-points, light settings) to 69 s (12 atoms, 108 k-points) on 16 vCPUs, summing to 4.8 min.", "r²SCAN+rVV10 relaxation (12 atoms, 63 k-points, spin-polarised, 5 steps): 3.5 min on 16 vCPUs (Intel Xeon).", "r²SCAN+rVV10 single point with band energies, 4 runs (12 atoms, spin-polarised): from 18 s (32 k-points, bands at 14 k-points) to 94 s (108 k-points, bands at 137 k-points) on 16 vCPUs (Intel Xeon), summing to 3.6 min.", "r²SCAN+rVV10+SOC single point with band energies, 2 runs (12 atoms, 32 k-points): 48 s (bands at 14 k-points) and 66 s (with a search for the band edges over many further k-points) on 16 vCPUs (Intel Xeon).", "Together these used 3.8 vCPU-hours."]}}